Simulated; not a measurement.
{"formula": "Hf2NiZn3", "space_group": "Pmm2", "property": "Bader charges", "method": {"name": "r²SCAN, with Bader's analysis of the density", "program": "our DFT code", "known_error": "In our tests on over 100 crystals, our DFT code's and VASP's mean charges of an element differed by 0.01 e in the median, and by about 0.3 e at most, in perchlorates, where our DFT code's match a calculation with all the electrons."}, "notes": ["Sites are numbered by element in the order of the structure's list, and are given only where an element's atoms differ by 0.05 e or more.", "A Bader charge is not an oxidation state: in a salt it's usually smaller, and in an alloy it also counts how the atoms share the space.", "Our own script averages the atoms' charges, and gives any maximum of the density on a bond between two like atoms of a non-metal or metalloid to those atoms.", "Electrons between the atoms, as in an electride, count as an atom's unless the density has a maximum there.", "The values leave out spin–orbit coupling."], "values": {"mean_charges_e": {"Hf": 1.48, "Ni": -1.06, "Zn": -0.63}, "charges_of_unlike_sites_e": {"Hf1": 1.44, "Hf2": 1.53, "Zn1": -0.55, "Zn2": -0.74, "Zn3": -0.61}, "mean_basin_volumes_Å3": {"Hf": 14.8, "Ni": 16.3, "Zn": 16.6}}, "structure": {"cell": {"a": 3.099, "b": 4.213, "c": 7.314}, "sites": [["Hf", "1a", 0, 0, 0], ["Hf", "1b", 0, 0.5, 0.4514], ["Ni", "1c", 0.5, 0, 0.3097], ["Zn", "1c", 0.5, 0, 0.6418], ["Zn", "1d", 0.5, 0.5, 0.1374], ["Zn", "1d", 0.5, 0.5, 0.8036]], "relaxed_in": "r²SCAN", "starting_structure": "a calculated one from the Alexandria database"}, "ground_state": {"method": "r²SCAN", "program": "our DFT code", "energy_above_hull_meV_per_atom": 63, "magnetic_order": "none"}, "run_times": {"this_property": ["Our DFT code, r²SCAN single point with Bader charges (6 atoms, 1,008 k-points): 34 s on 4 vCPUs (AMD EPYC)."]}}